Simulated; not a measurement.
{"formula": "Ba5Se4S", "space_group": "Immm", "property": "phonon spectrum", "method": {"name": "harmonic phonons by finite displacements in r²SCAN+rVV10", "program": "The DFT code for the forces and phonopy 4.13 for the interpolation, with our own scripts for the force constants and sums", "known_error": "In our tests of r²SCAN on insulators without moments, the highest optical frequency at Γ, without any longitudinal shift, was typically 1.3% from the measured one (91 crystals) and the entropy at 298 K 1.2% (62), with nine in ten within about 6 and 4%, but one soft polar mode was 30% too low."}, "notes": ["The force constants are from frozen waves at 12 distinct wavevectors, on a superlattice that is at least 16 Å across.", "The LO–TO splitting is from Born charges and ε∞ found by perturbation theory with r²SCAN.", "The optical frequencies at Γ are without the shift of the longitudinal modes.", "The sums over the modes are given whether or not the crystal survives to each temperature, and leave out anharmonicity and thermal expansion.", "An instability between the calculated wavevectors could be missed, as could a weak one to a uniform strain.", "The Debye temperature is that of a Debye spectrum with the same mean frequency, and can lie far from the usual one, which rests on the sound waves.", "The dispersion's lines are in the reciprocal axes of the conventional cell, and run from Γ up to the wave that doubles the primitive cell. At ζ = 0 the longitudinal modes have their shift for that direction.", "Wavevectors q are in the reciprocal axes of the conventional cell.", "The remaining notes are on the crystal's structure and ground state.", "The gap in r²SCAN+rVV10 is typically 20 to 30% too narrow, by our tests."], "values": {"has_imaginary_modes": false, "highest_frequency_cm-1": 218, "optical_frequencies_at_gamma_cm-1": [51, 51, 62, 67, 67, 70, 79, 80, 85, 86, 94, 96, 108, 108, 114, 116, 117, 118, 122, 125, 125, 127, 135, 142, 153, 158, 198], "highest_longitudinal_frequency_at_gamma_cm-1": 218, "frequencies_at_zone_boundary_cm-1": {"q = (0, 0, 1)": [26, 27, 39, 40, 52, 53, 55, 57, 71, 73, 73, 79, 90, 108, 109, 111, 112, 112, 118, 118, 119, 121, 126, 127, 130, 142, 147, 158, 170, 218], "q = (0, 1/2, 1/2)": [44, 45, 47, 49, 63, 65, 67, 73, 76, 77, 91, 96, 103, 108, 109, 110, 111, 113, 114, 116, 118, 119, 126, 130, 145, 149, 153, 160, 191, 192], "q = (1/2, 0, 1/2)": [54, 55, 57, 58, 61, 64, 65, 68, 73, 77, 92, 95, 98, 102, 105, 112, 116, 119, 121, 121, 122, 123, 124, 124, 126, 131, 137, 138, 163, 195], "q = (1/2, 1/2, 0)": [65, 73, 76, 76, 76, 77, 78, 79, 79, 82, 94, 98, 107, 110, 111, 111, 113, 116, 117, 121, 123, 124, 126, 126, 131, 133, 135, 164, 169, 191]}, "dispersion_cm-1": {"(ζ, 0, 0)": {"ζ = 0": [0, 0, 0, 51, 51, 62, 67, 67, 70, 79, 81, 85, 86, 94, 96, 108, 113, 114, 116, 118, 122, 125, 125, 127, 135, 140, 142, 153, 198, 203], "ζ = 1/2": [55, 56, 58, 58, 59, 61, 65, 71, 74, 76, 93, 94, 98, 100, 108, 110, 117, 118, 120, 122, 122, 123, 123, 124, 127, 131, 137, 138, 163, 195], "ζ = 1": [26, 27, 39, 40, 52, 53, 55, 57, 71, 73, 73, 79, 90, 108, 109, 111, 112, 112, 118, 118, 119, 121, 126, 127, 130, 142, 147, 158, 170, 218]}, "(0, ζ, 0)": {"ζ = 0": [0, 0, 0, 51, 51, 62, 67, 67, 70, 79, 81, 85, 88, 94, 96, 108, 108, 114, 116, 117, 122, 124, 125, 127, 135, 137, 153, 158, 194, 198], "ζ = 1/2": [40, 40, 52, 56, 60, 63, 70, 71, 74, 77, 91, 97, 98, 109, 110, 111, 111, 114, 116, 117, 118, 120, 124, 128, 147, 149, 152, 160, 191, 192], "ζ = 1": [26, 27, 39, 40, 52, 53, 55, 57, 71, 73, 73, 79, 90, 108, 109, 111, 112, 112, 118, 118, 119, 121, 126, 127, 130, 142, 147, 158, 170, 218]}, "(0, 0, ζ)": {"ζ = 0": [0, 0, 0, 51, 51, 62, 67, 67, 70, 79, 81, 85, 86, 94, 97, 108, 108, 114, 117, 118, 122, 125, 125, 127, 134, 142, 153, 158, 167, 218], "ζ = 1/2": [13, 21, 27, 39, 56, 58, 62, 63, 71, 76, 76, 80, 89, 99, 107, 108, 109, 113, 118, 118, 122, 122, 125, 127, 133, 142, 150, 158, 169, 218], "ζ = 1": [26, 27, 39, 40, 52, 53, 55, 57, 71, 73, 73, 79, 90, 108, 109, 111, 112, 112, 118, 118, 119, 121, 126, 127, 130, 142, 147, 158, 170, 218]}}, "density_of_states": {"bin_width_cm-1": 20, "percent_of_modes": [0, 2, 9, 22, 10, 25, 19, 5, 4, 5, 0]}, "mean_frequency_cm-1": 105, "mean_frequency_by_element_cm-1": {"Ba": 87, "Se": 111, "S": 165}, "debye_temperature_of_the_mean_frequency_K": 201, "widest_gap_cm-1": 0, "zero_point_energy_meV_per_atom": 19.5, "vibrational_free_energy_meV_per_atom": {"50 K": 18, "100 K": 11, "200 K": -17, "298 K": -57, "600 K": -225, "1000 K": -507}, "vibrational_entropy_J_per_K_mol_atoms": {"50 K": 7.1, "100 K": 18.9, "200 K": 34.4, "298 K": 44.0, "600 K": 61.2, "1000 K": 73.9}, "isochoric_heat_capacity_J_per_K_mol_atoms": {"50 K": 12.8, "100 K": 20.5, "200 K": 23.7, "298 K": 24.4, "600 K": 24.8, "1000 K": 24.9}, "isochoric_specific_heat_at_298_K_J_per_g_K": 0.235, "mean_on_site_force_constant_N_per_m": {"Ba": 69, "Se": 61, "S": 53}, "rms_displacement_along_one_axis_at_298_K_Å": {"Ba": 0.104, "Se": 0.107, "S": 0.111}, "rms_displacement_along_one_axis_at_0_K_Å": {"Ba": 0.04, "Se": 0.046, "S": 0.059}, "rms_displacement_by_axis_at_298_K_Å": {"Ba": {"a": 0.103, "b": 0.105, "c": 0.103}, "Se": {"a": 0.107, "b": 0.106, "c": 0.107}, "S": {"a": 0.108, "b": 0.116, "c": 0.109}}}, "structure": {"cell": {"a": 4.64, "b": 6.57, "c": 23.216}, "sites": [["Ba", "2a", 0, 0, 0], ["Ba", "4i", 0, 0, 0.2007], ["Ba", "4i", 0, 0, 0.4036], ["Se", "4j", 0.5, 0, 0.0996], ["Se", "4j", 0.5, 0, 0.3016], ["S", "2d", 0.5, 0, 0.5]], "relaxed_in": "r²SCAN+rVV10", "starting_structure": "a calculated one from the Alexandria database"}, "ground_state": {"method": "r²SCAN+rVV10", "program": "dft", "energy_above_hull_meV_per_atom": 4, "magnetic_order": "none"}, "notes_on_the_results": {"notes": ["The zone's boundary is listed only where a wave doubles the cell. The softest mode there has 64% of its kinetic energy on Ba and 36% on Se, and moves the atoms mostly along b.", "The spectrum has no gap wider than 6 cm⁻¹."]}, "run_times": {"this_property": ["r²SCAN+rVV10 single point (10 atoms, 128 k-points): 60 s on 4 vCPUs (Intel Xeon).", "r²SCAN+rVV10 single point, 99 runs: from 9 s (10 atoms, 128 k-points) to 2.5 min (40 atoms, 32 k-points) on 16 vCPUs, summing to 90 min.", "r²SCAN DFPT permittivity and Born charges with their ground state (10 atoms, 40 k-points, further k-points of its own for the field's response): 21 s on 16 vCPUs (AMD EPYC).", "phonopy, phonon spectrum and thermal properties from given force constants (10 atoms): 2 s on 4 vCPUs (Intel Xeon).", "phonopy, phonon density of states from given force constants (10 atoms): 2 s on 4 vCPUs (Intel Xeon).", "phonopy, phonon dispersion from given force constants (10 atoms): 1 s on 4 vCPUs (Intel Xeon).", "Together these used 24 vCPU-hours."]}}